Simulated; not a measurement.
{"formula": "Mg3Rh4Sn", "space_group": "R-3m", "property": "orbital make-up of the electronic states", "method": {"name": "r²SCAN, with Löwdin's projections of the states", "program": "our DFT code", "known_error": "In our tests on 61 crystals, our DFT code and VASP agreed within 0.05 eV on a centre and 1 point on a share nine times in ten, but another choice of orbitals often changes a share by 10 to 60% of itself, and typically moves a centre by 0.1 eV, or by 0.3 for an early metal's d and 0.7 for a metal's p."}, "notes": ["Our DFT code projects the states on free atoms' orbitals, made orthogonal by Löwdin's method, and our own script averages over energy, so counts and shares are approximate.", "A shell's centre is the mean energy of the middle 80% of its filled states, over all its element's atoms, and its marks are the means around their 10% and 90% points. Its count includes its share of the bonds, so a formally empty shell has one too.", "Energies are from the Fermi level, and states are counted down to −12 eV, or −17 for Sn 5s and Sn 5p. A shell may have gaps between its marks, so its centre is a mean and needn't be a level. Weight in a distant band can pull a mark far out, and the centre too.", "Densities of states are of both spins, and are converged to about 5%, except beside narrow peaks and in dips. Those at the Fermi level are averaged over about 0.1 eV, so beside a steep edge they take in its tail.", "The rest of the states lies in shells that aren't named, such as most elements' outer s, or in no orbital, as between the atoms. Most metals' empty p shells aren't projected on, so their neighbours' counts and shares take in part of that weight.", "These states are calculated without spin–orbit coupling, which would split Sn 5p."], "values": {"filled_shells": {"Rh 4d": {"electrons_per_atom": 8.7, "centre_eV": -2.06, "lower_mark_eV": -3.8, "upper_mark_eV": -0.8}, "Sn 5s": {"electrons_per_atom": 1.3, "centre_eV": -8.31, "lower_mark_eV": -9.4, "upper_mark_eV": -3.4}, "Sn 5p": {"electrons_per_atom": 2.8, "centre_eV": -3.9, "lower_mark_eV": -5.6, "upper_mark_eV": -1.0}}, "states_at_the_fermi_level_per_eV_per_atom": 0.32, "mean_states_per_eV_per_atom_in_ranges_from_the_fermi_level": {"−1.5 to 0 eV": 1.2, "−0.3 to 0 eV": 0.37, "0 to 0.3 eV": 0.28, "0 to 1.5 eV": 0.3}, "shares_at_the_fermi_level_percent": {"Rh 4d": 67, "Sn 5p": 9, "Sn 5s": 1, "the rest": 23}, "states_at_the_fermi_level_per_eV_per_atom_of_its_element": {"Rh 4d": 0.43, "Sn 5s": 0.035, "Sn 5p": 0.23}}, "structure": {"cell": {"a": 4.41, "c": 21.577}, "sites": [["Mg", "3a", 0, 0, 0], ["Mg", "6c", 0, 0, 0.2531], ["Rh", "6c", 0, 0, 0.1263], ["Rh", "6c", 0, 0, 0.3763], ["Sn", "3b", 0, 0, 0.5]], "relaxed_in": "r²SCAN", "starting_structure": "a calculated one from the Alexandria database"}, "ground_state": {"method": "r²SCAN", "program": "our DFT code", "energy_above_hull_meV_per_atom": 0, "magnetic_order": "none"}, "notes_on_the_results": {"notes": ["Within 1.5 eV of the Fermi level the density of states, per eV and atom and averaged over about 0.1 eV, is highest (2.29) at −1.30 eV. It stays above half of that from −2.12 to −0.68 eV, which reaches beyond those 1.5 eV. Within 1.5 eV of the Fermi level it is lowest (0.15) at +0.60 eV."]}, "run_times": {"this_property": ["Our DFT code, r²SCAN single point with density of states (8 atoms, 10×10×10 k-mesh, 18×18×18 k-mesh for the density of states): 30 s on 16 vCPUs (AMD EPYC)."]}}